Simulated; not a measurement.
{"formula": "Ta2Cr3Ge", "space_group": "R-3m", "property": "optical response and colour of a metal", "method": {"name": "r²SCAN", "program": "dft", "known_error": "In our tests on 21 metals, its reflectance near 633 nm missed the measured one by 4 percentage points in the median, but by 19 to 28 in copper, TiN and AuAl₂, and in an earlier test by 38 in VN."}, "notes": ["The spectrum is that of independent particles, without local fields or spin–orbit coupling. The free electrons' damping isn't calculated, but taken as 0.1 eV. The transitions between bands are smeared by 0.1 eV, and their lifetimes, which would smooth peaks and dips, are left out.", "A reflectance is a flat surface's at normal incidence, and the colour is that of its mirror reflection in daylight. They and ε are means over polarisations. The film is free-standing and has that mean ε, and the sunlight is AM1.5G. The sphere is far smaller than the wavelength, and a value for a range is a mean over photon energy.", "The lowest plasmon is taken as the first energy at which ε₁ rises through zero with an ε₂ under 2, or under 5 if that zero is sharp. The strongest peak of energy loss can lie far higher. Over 8 eV ε₁ often grazes zero, so the plasmon can be many eV wide, and another zero could have counted. Its energy hasn't been tested against measurement.", "The remaining notes are on the crystal's structure and ground state.", "r²SCAN puts the magnetic metals Cr, Fe and Co too low in energy beside many of their compounds, so one that has been made can seem unstable, most of all where that element is among its competing phases."], "caution": "The crystal's structure or ground state is in some doubt; see the notes after the results.", "values": {"unscreened_plasma_energy_of_free_electrons_eV": 3.14, "least_unscreened_plasma_energy_over_polarisations_eV": 3.0, "polarisation_of_plasmon_and_onset": "along c", "lowest_plasmon_eV": 21.27, "interband_onset_eV": null, "reflectance_percent": {"450 nm": 56, "550 nm": 59, "633 nm": 59, "650 nm": 59}, "permittivity_at_633_nm": {"ε1": 2.5, "ε2": 30}, "interband_ε2": {"0.5 eV": 72, "0.75 eV": 54, "1 eV": 46, "1.25 eV": 43, "1.5 eV": 38, "2 eV": 30, "3 eV": 17, "5 eV": 12}, "colour_CIELAB": {"L*": 81, "a*": 0, "b*": 2, "C*": 2}, "sunlight_absorbed_by_an_opaque_piece_percent": 39, "daylight_through_a_10_nm_film_percent": 15, "width_of_hyperbolic_range_eV": 0.0, "absorption_of_a_small_sphere_in_water_um2_per_um3": {"400 to 700 nm": 11, "700 to 1350 nm": 3.4}, "mean_interband_ε2_from_800_to_2500_nm": 49}, "structure": {"cell": {"a": 4.844, "c": 12.321}, "sites": [["Ta", "6c", 0, 0, 0.378], ["Cr", "9d", 0.5, 0, 0.5], ["Ge", "3a", 0, 0, 0]], "relaxed_in": "r²SCAN", "starting_structure": "a calculated one from the Alexandria database"}, "ground_state": {"method": "r²SCAN", "program": "dft", "energy_above_hull_meV_per_atom": 64, "magnetic_order": "none"}, "notes_on_the_results": {"notes": ["The free electrons' plasma energy is 3.14 eV (3.0 across c and 3.4 along c). The plasmon is given for light polarised along c, where the crystal conducts best. That polarisation's ε₁ first rises through zero at 0.77 eV, but with an ε₂ of 56 that is too damped to count as a plasmon. The lowest zero that is sharp, or has little loss, is the plasmon at 21.27 eV.", "For light polarised along c, the ε₂ of the transitions between bands is already over 1 at 0.3 eV, the lowest energy that is looked at, so no onset is given. A clear window, in which it stays under 1 just above the plasmon, is looked for only where the plasmon lies under 5 eV.", "At 633 nm, by axis, ε is 6.7 + 31i across c and −5.8 + 28i along c. Depending on the polarisation, it reflects 58% across c and 63% along c, a contrast of 5 points.", "The absorption of a small sphere of it in water has no strong, clear peak between 0.5 and 5 eV, but rises to 45 μm² per μm³ by 5 eV. The sphere's plasmon needs ε₁ near −3.5 and a small ε₂.", "From 1.49 eV to 2.39 eV, ε₁ is negative for one polarisation and positive for another, and that is the widest of several such stretches. But to count as hyperbolic it has to be larger in size than ε₂ in both, and no such range is 0.05 eV wide. Within that stretch it comes nearest at 1.97 eV, where ε is 6.7 + 31i across c and −5.9 + 27i along c.", "The remaining notes are on the crystal's structure and ground state.", "Another structure of this formula, one built by analogy with a form of Ta₂V₃Ge, in space group P6_3/mmc, lies 31 meV per atom below the crystal."]}, "run_times": {"this_property": ["r²SCAN single point with independent-particle optics (6 atoms, 9×9×9 k-mesh, 94 bands, k·p interpolation between the k-points): 43 s on 4 vCPUs (Intel Xeon)."]}}